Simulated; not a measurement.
{"formula": "Sm4O4Se3", "space_group": "Amm2", "property": "Seebeck coefficient against doping and temperature", "of": {"carriers": "electrons"}, "method": {"name": "Boltzmann equation at a constant relaxation time, on HSE06's bands without spin–orbit coupling, as our own script fitted them to its levels and r²SCAN's", "program": "Our DFT code and BoltzTraP2 26.3.1", "known_error": "In our only tests with gaps over 1 eV in r²SCAN, on three oxides and TiCoSb, whose gaps reach 2.2 eV, it fell short of all 14 measured coefficients, typically by a third. Those tests were with spin–orbit coupling."}, "notes": ["BoltzTraP2 interpolated the bands from 700 k-points that symmetry leaves distinct, and misses further points near the edges by about 2 meV.", "Each mass is that of one parabolic band with as many electrons and the same conductivity or Seebeck coefficient.", "While one sign of carrier conducts, the coefficient depends on how the relaxation time changes with energy, and not on its length. The second set of values has scattering in proportion to the density of states, which in doped crystals missed measurements by more, nearly always falling short, and sometimes had the wrong sign.", "Doping only moves the Fermi level in the static crystal's bands, which is crude at 10²¹ per cm³. Phonon drag and polarons are left out, and whether the crystal can be so doped or so heated isn't calculated.", "The remaining notes are on the crystal's structure and ground state.", "Sm is calculated as trivalent, with its 4f electrons held in the core, so their moment and levels are left out. Its PAW file is pslibrary's, regenerated with an added f projector that was set by agreement with VASP.", "Sm's empty 4f level may really lie below the conduction band, and narrow the gap.", "The gap in r²SCAN is typically 20 to 30% too narrow, by our tests."], "caution": "Some of these results are doubtful; see the notes after them.", "structure": {"cell": {"a": 8.408, "b": 3.945, "c": 12.737}, "sites": [["Sm", "2a", 0, 0, 0], ["Sm", "2b", 0.5, 0, 0.0168], ["Sm", "4c", 0.2369, 0, 0.6807], ["O", "2a", 0, 0, 0.5871], ["O", "2b", 0.5, 0, 0.6145], ["O", "4c", 0.2442, 0, 0.0854], ["Se", "2a", 0, 0, 0.3108], ["Se", "4c", 0.3531, 0, 0.3539]], "relaxed_in": "r²SCAN", "starting_structure": "a measured one from the Crystallography Open Database"}, "values": {"net_doping_per_cm3": [1e+18, 1e+19, 1e+20, 1e+21], "seebeck_coefficient_microvolt_per_K": {"300 K": [-456, -265, -118, -31], "600 K": [-571, -375, -194, -60], "900 K": [-632, -434, -244, -83]}, "seebeck_coefficient_with_scattering_by_density_of_states_microvolt_per_K": {"300 K": [-381, -192, -54, -14], "600 K": [-490, -295, -128, -38], "900 K": [-559, -363, -182, -65]}, "seebeck_coefficient_by_axis_microvolt_per_K": {"a": {"300 K": [-458, -267, -119, -31], "600 K": [-574, -378, -197, -61], "900 K": [-634, -437, -246, -85]}, "b": {"300 K": [-443, -252, -102, -9], "600 K": [-545, -349, -167, -17], "900 K": [-595, -397, -205, -27]}, "c": {"300 K": [-409, -215, -37, -37], "600 K": [-476, -278, -82, -6], "900 K": [-517, -319, -120, 12]}}, "conductivity_over_relaxation_time_1e18_per_ohm_m_s": {"300 K": [0.12, 1.2, 11, 85], "600 K": [0.11, 1.1, 10, 84], "900 K": [0.098, 0.98, 9.5, 82]}, "conductivity_over_relaxation_time_by_axis_1e18_per_ohm_m_s": {"a": {"300 K": [0.32, 3.2, 30, 250], "600 K": [0.3, 3.0, 29, 240], "900 K": [0.28, 2.8, 27, 240]}, "b": {"300 K": [0.019, 0.18, 1.5, 6.6], "600 K": [0.014, 0.14, 1.3, 6.1], "900 K": [0.012, 0.11, 1.0, 5.5]}, "c": {"300 K": [0.0084, 0.079, 0.42, 0.22], "600 K": [0.0043, 0.041, 0.26, 0.23], "900 K": [0.0024, 0.024, 0.17, 0.25]}}, "fermi_level_above_the_conduction_band_bottom_eV": {"300 K": [-0.07, 0.0, 0.09, 0.35], "600 K": [-0.2, -0.08, 0.06, 0.34], "900 K": [-0.36, -0.18, 0.01, 0.33]}, "conductivity_mass_in_electron_masses": {"300 K": [0.24, 0.24, 0.26, 0.33], "600 K": [0.27, 0.27, 0.28, 0.34], "900 K": [0.29, 0.29, 0.3, 0.35]}, "seebeck_mass_in_electron_masses": {"300 K": [0.75, 0.77, 0.95, 1.0], "600 K": [0.91, 0.92, 0.99, 1.0], "900 K": [0.97, 0.98, 1.0, 0.97]}, "highest_power_factor_over_relaxation_time_1e10_W_per_m_K2_s": {"300 K": 15, "600 K": 43, "900 K": 71}, "doping_at_that_power_factor_per_cm3": {"300 K": 2e+20, "600 K": 2e+20, "900 K": 4e+20}, "seebeck_coefficient_at_that_power_factor_microvolt_per_K": {"300 K": -95, "600 K": -136, "900 K": -149}, "with_a_coefficient_of_at_least_100_microvolt_per_K": {"highest_power_factor_over_relaxation_time_1e10_W_per_m_K2_s": {"300 K": 15}, "doping_at_that_power_factor_per_cm3": {"300 K": 1e+20}, "seebeck_coefficient_at_that_power_factor_microvolt_per_K": {"300 K": -100}}, "gap_of_these_bands_eV": 2.13}, "ground_state": {"method": "r²SCAN", "program": "our DFT code", "energy_above_hull_meV_per_atom": 0, "magnetic_order_without_4f_moments": "none"}, "notes_on_the_results": {"notes": ["The bands are r²SCAN's, corrected by a fit to HSE06's own levels at 51 k-points. Near the edges the fit misses a point that is left out of it by about 4 meV, on average.", "The bands have a gap of 2.13 eV, against a gap of 1.66 eV in r²SCAN. The 4f electrons of Sm are held in the core. That leaves out their moments, which would scatter the carriers, and their levels, which may lie in the gap and trap them.", "Within 0.3 eV of their bottom, the conduction bands have minima at the zone-boundary point k = (0.5, 0, 0) (one valley). Here k is in the reciprocal axes of the conventional cell. Near the valence band's top the fit misses one of HSE06's own levels by 30 meV. Valleys with a barrier of under 15 meV between them count as one.", "These bands leave out spin–orbit coupling, which our DFT code can't give with the PAW files that we made to hold 4f in the core. It would change the coefficient wherever it splits or moves a band's edge. In VASP's r²SCAN, the bands have a gap of 1.64 eV with it, and a gap of 1.65 eV without.", "The values without an axis are for grains of all orientations side by side. It can conduct under 5% as well along b and along c as it does at best, so the coefficient there is of little use.", "The highest power factor is sought among the dopings of 10¹⁷ to 10²¹ per cm³ that give the coefficient the carriers' own sign, and leave the Fermi level within 0.5 eV of the gap. At 300 K its coefficient is under 100 μV/K in size, so the carriers' own conduction of heat would leave a poor thermoelectric."]}, "run_times": {"this_property": ["Our DFT code, r²SCAN single point with band energies, 5 runs (11 atoms, 48 k-points): from 14 s (bands at 8 k-points) to 35 s (bands at 91 k-points) on 4 vCPUs (Intel Xeon), summing to 1.9 min.", "Our DFT code, r²SCAN single point with band energies, 4 runs (11 atoms, 48 k-points): from 12 s (bands at 122 k-points) to 32 s (bands at 182 k-points) on 16 vCPUs (Intel Xeon), summing to 72 s.", "Gaussian-process model of a hybrid's correction to the bands, 3 runs: 1 to 3 s each on 4 vCPUs, summing to 6 s.", "Our DFT code, HSE06 single point with band energies, 2 runs (11 atoms, 45 k-points, light settings): 3.9 min (bands at 22 k-points) and 6.4 min (bands at 17 k-points) on 16 vCPUs (Intel Xeon).", "BoltzTraP2, band interpolation and Boltzmann transport (11 atoms, 6 bands, 700 irreducible k-points): 39 s on 4 vCPUs (AMD EPYC).", "BoltzTraP2, band interpolation and search for valleys (11 atoms, 6 bands, 700 irreducible k-points): 31 s on 4 vCPUs (AMD EPYC).", "Together these used 3.3 vCPU-hours."]}}